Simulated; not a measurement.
{"what": "the F 1s, Ga 2p and O 1s XPS lines at a defect", "defect": "a vacancy of O", "passivant": "F", "place": "1.1 Å into the β-Ga₂O₃ from interface 1, β-Ga₂O₃(-201) under amorphous Al₂O₃", "stack": "amorphous Al₂O₃ on β-Ga₂O₃(-201)", "series": ["XPS lines: the passivants of one O vacancy (at O145, a vacancy of O) in a stack of amorphous Al₂O₃ on β-Ga₂O₃(-201), by the passivant"], "model": "The clean cell has 270 atoms and is 10.6 × 10.6 Å in the plane. It repeats 14 Å of β-Ga₂O₃ and 11 Å of amorphous Al₂O₃, with no vacuum. The periodic stack has 14 Å of β-Ga₂O₃(-201), at its own lattice, and 11 Å of amorphous Al₂O₃, with two abrupt interfaces and no hydrogen. The glass was melted and quenched between the crystal's faces, with springs to keep the crystal whole, on the learned potential NEP89, and then annealed on the learned potential PET-MAD, while a restraint kept the layers from polarising along the normal. This one was chosen from 8 that r²SCAN relaxed, by their energies, gaps, built-in fields and odd coordinations. r²SCAN aged it by keeping whichever of 350 local disturbances lowered it, and relaxed its atoms and its period. It keeps a mean in-plane tension of 4 GPa, the interfaces' own included. It is one model of many possible local structures. The Al₂O₃ has partly ordered, following the crystal, with its O in five planes, so it is no true glass, though its band edges are taken as the glass's.", "method": "XPS binding energies by ΔSCF in VASP 6.6.1, with plane waves to 420 eV and PAW potentials, in the screened hybrid HSE06, the meta-GGA r²SCAN and the GGA PBEsol, each self-consistent. A binding energy is the total energy with one core electron taken from one atom, less the ground state's, with the atoms held. The valence electrons relax about the hole. The hole is spherical and has no spin, and the other core electrons are frozen, so there are no multiplets, spin–orbit splittings, satellites or widths. The structures were relaxed beforehand in our DFT code's HSE06. The runs have the one k-point (¼, ¼, ¼). The electron leaves the cell, and the hole's periodic images are removed by this study's own solution of Komsa and Pasquarello's model, with the layers' calculated optical permittivities. That leaves a lone hole at its nearest interface, with the thick layer on each side going on for ever, and with any layer of under 8.5 Å between them as it is. No layer has free carriers. The defect has the lowest form that a search found near its site, from starts that were built by rule or proposed by learned potentials. It's named as it was built, and its bonds show what it became. Only a few of the added and near atoms have a hole. Most near ones were picked for a bond to an added atom or for the largest change of their potential in our DFT code, so they aren't typical. Each charge has the spin that a search for lower electronic states found in our DFT code, and keeps it with the hole. Of the charges that stayed at the defect, those given are up to three that HSE06 has lowest as the Fermi level crosses the upper half of the gap of β-Ga₂O₃, with the one at its top, and the neutral one of a bare O vacancy. None under −4 was tried, and those over +4 only for some impurities and added protons. The defect's own images are removed by that model too, with static permittivities, and its cell is lined up with the clean stack at the far atoms. The PAW files are Al_GW, F, Ga_d and O. VASP's warning from BRMIX comes once, as a charged cell's run starts from neutral atoms' densities, and is harmless there. Where mixing didn't settle, a run went on by direct minimisation, and any error from FEXCP is that first try's.", "known_errors": "Against measurements, this study's HSE06 values (r²SCAN's at metals) were off on average by 0.32 eV (28.4%) in 55 shifts of atoms at interfaces or defects (with the right sign in 50 of the 51 of 0.3 eV or more), 0.33 eV (12.1%) in 16 shifts between layers (with the right sign in 16 of the 16 of 0.3 eV or more) and 0.42 eV (42% of a typical shift of 1 eV) in 38 lines counted from another element's or from a metal's Fermi level. Our marks are 25% with nine right signs in ten for each of the first two groups, and 0.5 eV for the third. By those, the first misses. Without GeO₂'s values, whose miss led us to change Ge's PAW file, the first group was 0.29 eV (26.6%) off, and the first misses. 49 more measured values have no calculated one. A measured peak's assignment to a bonding is itself often inferred, and some were measured on another shell, as Ga's and Ge's 3d. Of the shifts in the first two groups, Ga's 6 were 0.39 eV (55%) off, too small; O's 12 were 0.50 eV (32.1%) off. As a test of the frozen core, HSE06's shifts between gas molecules were set against all-electron ΔSCF in PySCF: F 1s was, on average over 9 shifts, 0.05 eV (3%) off, mostly too large; Ga 2p was, on average over 2 shifts, 0.08 eV (5%) too large; O 1s was, on average over 15 shifts, 0.02 eV (1%) off. In r²SCAN, a cell of twice the area moved six shifts in three clean stacks by up to 0.04 eV (4% of a shift of 1 eV), and a 4 × 4 mesh of k-points by up to 0.01. A shift between two layers includes this model's interface dipole. Its error can only be judged from the band offsets, which have the functional's own error too. In our DFT code's HSE06 its barrier for holes from β-Ga₂O₃ into amorphous Al₂O₃, as a mean over its interfaces, is 0.77 eV (14% of the latter layer's calculated gap) under the median of 3 laboratories' measurements, which span 0.8 eV. Over this study's defects the size checks average 0.02, 0.03 and 0.07 eV at charges 0, ±1 and ±2 (about 9, 3 and 6% of the initial-state changes), though far-reaching forms have none. At ±3 and ±4, where few have one, the correction for the defect's images averages 0.4 eV (25%). No higher charge has one, so those are the least sure. ", "conventions": "A shift is positive where the binding energy is higher, and counts from a layer's mean line in the clean stack: Ga 2p and O 1s from that of the β-Ga₂O₃. A mean line is that of the layer's regular inner atoms, with their mean initial state and the mean screening of up to three of them. A shift's initial-state part is that of the core's Kohn–Sham level in the ground state, and its final-state part is the rest, which comes from how the hole is screened. Each binding energy is calculated as a difference from the same line in a gas, and put on an absolute scale by the measured F 1s at 694.23 eV in HF (as given in Huang, J. Chem. Theory Comput., 20, 7990, 2024) and O 1s at 539.9 eV in H₂O (as given in Huang, J. Chem. Theory Comput., 20, 7990, 2024). A shift uses no measured value. The valence edge of β-Ga₂O₃ is its bulk's, at the layer's middle in the clean stack, in each functional's own bands, and a crystal's includes spin–orbit coupling. Its distance from this cell's last filled level is our DFT code's, with r²SCAN's for PBEsol. A measurement from the Fermi level is higher by that level's height over the edge. An IAO charge is an atom's charge in our DFT code's intrinsic atomic orbitals, in HSE06, without the hole. Atoms keep their numbers in the clean stack. A depth counts from the plane that divides two layers, which an interface's own atoms can lie on either side of. Interface 1 is β-Ga₂O₃(-201) under amorphous Al₂O₃. Interface 2 is β-Ga₂O₃(-201) over amorphous Al₂O₃. Added atoms follow the last. A change is an atom's binding energy with the defect, less its own in the clean stack. Places in Å count from the defect's centre, with z across the layers.", "mean_lines_of_the_clean_stack": [{"line": "Ga 2p", "layer": "β-Ga₂O₃", "inner_atoms": 30, "of_which_a_hole_counts_in_the_mean": 1, "shift_eV": "the zero", "Ga 2p binding energy from the valence edge of β-Ga₂O₃, less that of gaseous GaCl₃ from the vacuum, eV": {"HSE06": -11.45, "r²SCAN": -10.65, "PBEsol": -10.38}, "standard_deviation_of_their_initial_state_shifts_in_PBEsol_eV": 0.08, "slope_of_the_layer's_initial_state_shifts_along_z_in_PBEsol_eV_per_nm": -0.03, "part of the line that is screening by the other layers, in the continuum model, eV": 0.02}, {"line": "O 1s", "layer": "β-Ga₂O₃", "inner_atoms": 60, "of_which_a_hole_counts_in_the_mean": 3, "shift_eV": "the zero", "O 1s binding energy from the valence edge of β-Ga₂O₃, eV": {"HSE06": 527.69, "r²SCAN": 528.56, "PBEsol": 528.88}, "standard_deviation_of_their_initial_state_shifts_in_PBEsol_eV": 0.21, "slope_of_the_layer's_initial_state_shifts_along_z_in_PBEsol_eV_per_nm": -0.03, "part of the line that is screening by the other layers, in the continuum model, eV": 0.02}, {"line": "O 1s", "layer": "amorphous Al₂O₃", "inner_atoms": 42, "of_which_a_hole_counts_in_the_mean": 3, "shift_eV": {"HSE06": 0.06, "r²SCAN": 0.11, "PBEsol": 0.1}, "O 1s binding energy from the valence edge of β-Ga₂O₃, eV": {"HSE06": 527.76, "r²SCAN": 528.67, "PBEsol": 528.99}, "standard_deviation_of_their_initial_state_shifts_in_PBEsol_eV": 0.45, "slope_of_the_layer's_initial_state_shifts_along_z_in_PBEsol_eV_per_nm": -0.06, "part of the line that is screening by the other layers, in the continuum model, eV": -0.04}], "the_same_atoms_in_the_clean_stack": [{"atom": "Ga57", "place": "0.6 Å into the β-Ga₂O₃ from interface 1", "bonds_angstrom": {"O136": 1.816, "O150": 1.834, "O145": 1.834, "O266": 1.848}, "iao_charge": 1.15, "Ga 2p shift, eV": {"HSE06": -0.17, "r²SCAN": -0.13, "PBEsol": -0.11}, "parts_of_PBEsol's_shift_eV": {"initial_state": -0.04, "final_state": -0.07}}, {"atom": "O136", "place": "1.3 Å into the β-Ga₂O₃ from interface 1", "bonds_angstrom": {"Ga57": 1.816, "Ga52": 1.921, "Ga51": 1.932}, "bond_angles_degrees": [104, 121, 123], "iao_charge": -0.76, "O 1s shift, eV": {"HSE06": -0.07, "r²SCAN": -0.06, "PBEsol": -0.04}, "parts_of_PBEsol's_shift_eV": {"initial_state": -0.25, "final_state": 0.21}}], "with_the_defect": [{"charge": "+1", "net_spin_moment_mu_B": 0, "Fermi levels at which our DFT code's HSE06 has it lowest of the charges that stayed at the defect, in eV over the valence edge of β-Ga₂O₃ where that layer comes nearest, in a gap of 4.19 eV": [0.0, 4.19], "place": "1.1 Å into the β-Ga₂O₃ from interface 1", "new_bonds_angstrom": {"Ga47–F271": 2.19, "Ga56–F271": 1.95, "Ga57–F271": 1.95}, "atoms_with_a_hole": [{"atom": "F271", "which": "added", "place": "1.1 Å into the β-Ga₂O₃ from interface 1", "bonds_angstrom": {"Ga56": 1.949, "Ga57": 1.95, "Ga47": 2.19}, "bond_angles_degrees": [115, 121, 124], "iao_charge": -0.42, "F 1s binding energy from the valence edge of β-Ga₂O₃, eV": {"HSE06": 683.98, "r²SCAN": 684.88, "PBEsol": 684.91}}, {"atom": "Ga57", "which": "bonded to the added F", "place": "0.5 Å into the β-Ga₂O₃ from interface 1", "bonds_angstrom": {"O136": 1.777, "O266": 1.801, "O150": 1.814, "F271": 1.95}, "iao_charge": 1.2, "Ga 2p shift, eV": {"HSE06": 0.92, "r²SCAN": 0.93, "PBEsol": 0.86}, "parts_of_PBEsol's_shift_eV": {"initial_state": 0.88, "final_state": -0.02}, "change_eV": {"HSE06": 1.09, "r²SCAN": 1.06, "PBEsol": 0.96}, "parts_of_PBEsol's_change_eV": {"initial_state": 0.92, "final_state": 0.04}}, {"atom": "O136", "which": "2.9 Å from the defect's centre", "place": "1.3 Å into the β-Ga₂O₃ from interface 1", "bonds_angstrom": {"Ga57": 1.777, "Ga52": 1.94, "Ga51": 1.944}, "bond_angles_degrees": [104, 118, 129], "iao_charge": -0.76, "O 1s shift, eV": {"HSE06": 0.51, "r²SCAN": 0.51, "PBEsol": 0.48}, "parts_of_PBEsol's_shift_eV": {"initial_state": 0.26, "final_state": 0.22}, "change_eV": {"HSE06": 0.58, "r²SCAN": 0.57, "PBEsol": 0.52}, "parts_of_PBEsol's_change_eV": {"initial_state": 0.51, "final_state": 0.01}}], "near_atoms_angstrom": {"F271": [0.0, 0.0, 0.0], "Ga56": [1.8, 0.54, 0.52], "Ga57": [-0.55, -1.77, 0.6], "Ga47": [-1.2, 1.25, -1.34], "O233": [1.46, 0.6, 2.29], "O255": [-1.29, 1.37, 2.05], "O105": [-1.68, -0.38, -2.22], "O103": [0.45, 1.69, -2.19], "O266": [-0.66, -1.44, 2.37], "O136": [0.62, -2.78, -0.26], "O137": [2.8, -0.67, -0.3], "O99": [1.12, -1.14, -2.46], "O129": [-2.83, 0.83, -0.21], "O121": [-0.69, 2.9, -0.18], "O150": [-2.22, -2.04, -0.05], "O144": [2.13, 2.21, -0.05], "Al152": [-0.32, 0.33, 3.24]}, "PBEsol's initial-state changes of the near atoms' lines, with no hole, eV": {"Ga56 2p": 0.91, "Ga57 2p": 0.92, "Ga47 2p": 0.69, "O233 1s": 0.5, "O255 1s": 0.34, "O105 1s": 0.46, "O103 1s": 0.48, "O266 1s": 0.53, "O136 1s": 0.51, "O137 1s": 0.5, "O99 1s": 0.32, "O129 1s": 0.45, "O121 1s": 0.44, "O150 1s": 0.43, "O144 1s": 0.44, "Al152 2p": 0.32}}], "agreement_of_the_functionals_on_the_changes": {"margin": 0.1, "all methods": {"on_each_atom's_sign": {"agree": 2, "disagree": 0}, "on_each_pair's_order": {"agree": 1, "disagree": 0}}, "r²SCAN against HSE06": {"on_each_atom's_sign": {"agree": 2, "disagree": 0}, "on_each_pair's_order": {"agree": 1, "disagree": 0}, "mean_difference": -0.02, "mean_absolute_difference_as_percent_of_the_mean_size": 2.4, "mean_absolute_difference_in_changes_between_atoms_as_percent_of_their_mean_size": 3.9}, "PBEsol against HSE06": {"on_each_atom's_sign": {"agree": 2, "disagree": 0}, "on_each_pair's_order": {"agree": 1, "disagree": 0}, "mean_difference": -0.095, "mean_absolute_difference_as_percent_of_the_mean_size": 11.4, "mean_absolute_difference_in_changes_between_atoms_as_percent_of_their_mean_size": 13.7}}, "median minutes for one hole on 32 CPUs, with each functional starting from the last one's orbitals": {"PBEsol": 4.5, "r²SCAN": 5.7, "HSE06": 34.5}, "run_times": ["single points of the ground state in VASP, in PBEsol, then r²SCAN, then HSE06, 2 runs (270 atoms): 5,207 to 5,548 s each on 32 vCPUs (AMD EPYC).", "single points with a core hole in VASP, in PBEsol, then r²SCAN, then HSE06, 12 runs (270 atoms): 2,154 to 3,885 s each on 32 vCPUs (AMD EPYC, Intel Xeon)."]}